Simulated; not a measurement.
{"formula": "Ho2O2(CN2)", "space_group": "P-3m1", "property": "effective masses", "method": {"name": "r²SCAN without spin–orbit coupling or phonons, as the bare bands' conductivity masses, averaged over each edge's carriers at 300 K", "program": "Our DFT code and BoltzTraP2 26.3.1", "known_error": "We have no test with 4f electrons in the core, and in our tests against HSE06 with spin–orbit coupling, r²SCAN's mean masses were 8% off for the electrons of 12 semiconductors and 13% off for the holes of nine, which were mostly too light."}, "notes": ["A carrier's mass is the harmonic mean over directions.", "The distance to the next band is the least at one k-point, among the states within 0.1 eV of the edge.", "Real 4f levels, which are left out, can lie within the gap, and then take the place of a band edge.", "The remaining notes are on the crystal's structure and ground state.", "Ho is calculated as trivalent, with its 4f electrons held in the core, so their moment and levels are left out. Its PAW file is pslibrary's, regenerated with an added f projector that was set by agreement with VASP.", "The gap in r²SCAN is usually too narrow, but the 4f levels that are left out, above all Pr's and Tb's, can really lie inside a wide gap, and make the real one narrower still."], "values": {"electron_mass_mₑ": 0.72, "electron_masses_by_direction_mₑ": {"in the ab plane": 0.6, "along c": 1.2}, "electron_density_of_states_mass_mₑ": 0.73, "effective_density_of_conduction_states_at_300_K_per_cm3": 1.6e+19, "conduction_bottom_at": "Γ", "distance_to_the_next_conduction_band_eV": 1.2, "hole_mass_mₑ": 2.9, "hole_masses_by_direction_mₑ": {"in the ab plane": 2.7, "along c": 3.5}, "hole_density_of_states_mass_mₑ": 7.8, "effective_density_of_valence_states_at_300_K_per_cm3": 5.5e+20, "valence_top_at": "Γ", "distance_to_the_next_valence_band_eV": 0.0}, "structure": {"cell": {"a": 3.679, "c": 8.131}, "sites": [["Ho", "2d", "1/3", "2/3", 0.3233], ["C", "1a", 0, 0, 0], ["O", "2d", "1/3", "2/3", 0.6026], ["N", "2c", 0, 0, 0.1509]], "relaxed_in": "r²SCAN", "starting_structure": "a calculated one from the Materials Project"}, "ground_state": {"method": "r²SCAN", "program": "our DFT code", "energy_above_hull_meV_per_atom": 0, "magnetic_order_without_4f_moments": "none"}, "notes_on_the_results": {"notes": ["The remaining notes are on the crystal's structure and ground state.", "An estimate puts this formula's other structure higher. It rests on a stored DFT result in VASP's r²SCAN, shifted by a fit to the scale of our DFT code's r²SCAN. Only the shift depends on a structure that a learned potential relaxed."]}, "run_times": {"this_property": ["Our DFT code, r²SCAN single point with band energies, 6 runs (7 atoms, 108 k-points): from 5 s (bands at 1 k-point) to 10 s (bands at 259 k-points) on 4 vCPUs (AMD EPYC), summing to 47 s.", "BoltzTraP2, band interpolation and Boltzmann transport (7 atoms, 3 bands, 560 irreducible k-points): 7 s on 4 vCPUs (AMD EPYC).", "Together these used 3.6 vCPU-minutes."]}}